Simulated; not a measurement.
{"formula": "CrSnO2", "space_group": "P6_3/mmc", "property": "magnetic moments under pressure", "method": {"name": "r²SCAN+U (U = 1 eV on Cr), from cells of slightly less and more volume with the shape and atoms relaxed, at 0 K", "program": "dft", "known_error": "In our tests of r²SCAN on three strongly magnetic metals, the net moment's fall with pressure was within 12% of the measured one in two of them, but three times too small in YFe₂, and in 29 crystals whose d ln m/d ln V was 1 or more, another meta-GGA found no magnetic order in half, and typically differed by a factor of two in the rest."}, "notes": ["The values leave out spin–orbit coupling.", "The remaining notes are on the crystal's structure and ground state.", "r²SCAN+U can choose the wrong magnetic order, or give one to a crystal that really has none."], "caution": "The crystal's structure or ground state is in some doubt; see the notes after the results.", "values": {"log_moment_slope_with_log_volume": 0.24, "hydrostatic_bulk_modulus_GPa": 148}, "structure": {"cell": {"a": 3.062, "c": 13.098}, "sites": [["Cr", "2a", 0, 0, 0], ["Sn", "2c", "1/3", "2/3", 0.25], ["O", "4f", "1/3", "2/3", 0.075]], "relaxed_in": "r²SCAN+U (U = 1 eV on Cr)", "starting_structure": "a calculated one from the Alexandria database"}, "ground_state": {"method": "r²SCAN+U", "program": "dft", "energy_above_hull_meV_per_atom": 96, "magnetic_order": "ferromagnetic", "kind_of_order_is_decided_in_this_method": false}, "notes_on_the_results": {"notes": ["With 2% less and more volume (steps of 0.02 in ln V), and the shape and atoms relaxed, in the same magnetic order, the pressure changes by +3.10 and −2.83 GPa, which is a bulk modulus of 148 GPa. Each 1% of volume changes a by 0.35% and c by 0.30%.", "The integral of the spin density's size, which is 0.77 μB per atom, changes by −0.47% when squeezed and by +0.50% when stretched, so d ln m/d ln V is 0.24. The net moment changes by 0.000 and −0.001 μB per formula unit.", "The remaining notes are on the crystal's structure and ground state.", "The magnetic order is undecided, since the lowest states are too close to rank with confidence.", "The crystal comes out as a metal with its U, which suits insulators: a U favours moments, and an order of charges or orbitals that would open a gap can be missed."]}, "run_times": {"this_property": ["r²SCAN+U relaxation in a fixed cell, 5 runs (8 atoms, 1,024 k-points, spin-polarised): from 12 s (2 steps) to 23 s (3 steps) on 16 vCPUs (Intel Xeon), summing to 82 s."]}}